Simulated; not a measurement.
{"formula": "MgRhF6", "space_group": "R-3", "property": "barrier to an ion's migration", "of": {"ion": "Mg", "charge": 2, "mechanism": "vacancy", "path": "the easiest"}, "method": {"name": "r²SCAN in a supercell, on paths from nudged elastic bands in the learned potential PET-OMat", "program": "The DFT code, with UPET 0.3.1 and ASE 3.30 for the paths", "known_error": "For doubly charged ions in magnets we have compared only two barriers with measurements, and r²SCAN+U was within the measured range for Co in CoO, and 0.4 eV above it for Ni in NiO, where half of that came from a saddle that ended in a higher electronic state."}, "notes": ["The remaining notes are on the crystal's structure and ground state.", "r²SCAN can choose the wrong magnetic order, or give one to a crystal that really has none."], "caution": "Some of these results are doubtful; see the notes after them.", "values": {"barrier_eV": null}, "structure": {"cell": {"a": 4.995, "c": 13.551}, "sites": [["Mg", "3a", 0, 0, 0], ["Rh", "3b", 0, 0, 0.5], ["F", "18f", 0.0089, 0.3706, 0.2491]], "relaxed_in": "r²SCAN", "starting_structure": "a calculated one from the Materials Project"}, "ground_state": {"method": "r²SCAN", "program": "dft", "energy_above_hull_meV_per_atom": 0, "magnetic_order": "ferromagnetic", "kind_of_order_is_decided_in_this_method": false}, "notes_on_the_results": {"notes": ["No barrier is given, since with the charge of Mg as a simple ion, the vacancy's supercell has no gap left, so either that isn't its charge or the supercell is too small.", "The search ran in the learned potential PET-OMat, in a supercell of 64 atoms that repeats every 10.0 Å, with the crystal's lattice held. The vacancy is made by removing Mg²⁺, against a uniform background charge.", "Energies are counted from the vacancy's lowest form, and the potential's values, with the same correction for the cell's size, are in brackets. Those values and all of the potential's other figures below come from structures that the potential relaxed and DFT didn't. The hop calculated in r²SCAN is one of 5.00 Å along a, with its saddle at 1.57 eV (1.50).", "The potential's own energies, on structures that it relaxed and DFT didn't, give 1.50 eV. Taken as they stand, DFT's give a path in the ab plane at 1.57 eV, which includes −0.12 eV for the cell's size, from structures that the potential relaxed and DFT didn't. That figure fails a check, so it may be far off, and doesn't count as a value.", "In the supercell the potential has 1.62 eV for the saddle that limits its own easiest path, and on the same structures, with no atom moved, a second potential, MACE-MPA-0, has 1.57 eV.", "The remaining notes are on the crystal's structure and ground state.", "The magnetic order is undecided, since the lowest states are too close to rank with confidence.", "The gap depends on the order: in r²SCAN and on the same k-points, another state, with opposed spins and no net moment, has a gap that is 0.11 eV wider.", "Without a U, the gap in r²SCAN of a compound with moments on an open d shell can be several times too narrow.", "The ground state leaves out spin–orbit coupling, which is strong on Rh, and can change or remove the moments, and with them the order and any gap."]}, "run_times": {"this_property": ["The learned potential PET-OMat, relaxations and nudged elastic bands for a vacancy's hops, then single points of the smaller cell in MACE-MPA-0 (63 atoms, at least 2 paths, minima and saddles relaxed again with 255 atoms): 11 min on 16 vCPUs (AMD EPYC).", "The learned potential PET-OMat, finite-difference Hessian to precondition DFT's steps, 2 runs (63 atoms): 37 to 39 s each on 4 vCPUs (AMD EPYC).", "r²SCAN single point, 5 runs (63 atoms, 9 k-points, spin-polarised, charged cell): 13 to 91 s each on 16 vCPUs (AMD EPYC), summing to 3.6 min.", "Together these used 3.9 vCPU-hours."]}}